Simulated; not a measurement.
{"formula": "Pt2Zn13", "space_group": "P-1", "property": "electric field gradients and quadrupole couplings", "method": {"name": "r²SCAN", "program": "dft", "known_error": "These runs use's own PAW data, which differ from the ground state's."}, "notes": ["The gradients are for atoms at rest. Vzz is the tensor's principal value of largest size. A coupling is the size of eQVzz/h, for the isotope's tabulated quadrupole moment Q (Stone, IAEA, INDC(NDS)-0833, 2021). A site's number counts its element's sites in the structure's order.", "Spin–orbit coupling is left out, which can move the gradients at and beside Pt. In our tests it moved some heavy elements' by next to nothing, and Bi's in Bi₂Se₃ by over half.", "We haven't compared a gradient at Pt with measurement, so the known error doesn't cover it."], "caution": "Some of these results are doubtful; see the notes after them.", "values": {"sites": {"Pt": {"Vzz_1e21_V_per_m2": 6.45, "asymmetry": 0.85, "Vzz_axis": "towards a neighbouring Zn"}, "Zn1": {"Vzz_1e21_V_per_m2": -8.86, "asymmetry": 0.45, "isotope": "67Zn", "quadrupole_coupling_size_MHz": 26.1, "highest_NQR_line_MHz": 7.56}, "Zn2": {"Vzz_1e21_V_per_m2": 2.18, "asymmetry": 0.23, "isotope": "67Zn", "quadrupole_coupling_size_MHz": 6.42, "highest_NQR_line_MHz": 1.91}, "Zn3": {"Vzz_1e21_V_per_m2": 1.5, "asymmetry": 0.66, "isotope": "67Zn", "quadrupole_coupling_size_MHz": 4.44, "highest_NQR_line_MHz": 1.24}, "Zn4": {"Vzz_1e21_V_per_m2": -4.1, "asymmetry": 0.31, "isotope": "67Zn", "quadrupole_coupling_size_MHz": 12.1, "highest_NQR_line_MHz": 3.56}, "Zn5": {"Vzz_1e21_V_per_m2": 6.09, "asymmetry": 0.73, "isotope": "67Zn", "quadrupole_coupling_size_MHz": 18.0, "highest_NQR_line_MHz": 4.96}, "Zn6": {"Vzz_1e21_V_per_m2": 6.4, "asymmetry": 0.82, "isotope": "67Zn", "quadrupole_coupling_size_MHz": 18.9, "highest_NQR_line_MHz": 5.14}, "Zn7": {"Vzz_1e21_V_per_m2": 3.17, "asymmetry": 0.58, "isotope": "67Zn", "quadrupole_coupling_size_MHz": 9.35, "highest_NQR_line_MHz": 2.65}}}, "structure": {"cell": {"a": 5.185, "b": 6.602, "c": 6.76, "alpha": 95.01, "beta": 105.45, "gamma": 100.55}, "sites": [["Pt", "2i", 0.2829, 0.1507, 0.3737], ["Zn", "1a", 0, 0, 0], ["Zn", "2i", 0.0238, 0.6102, 0.8542], ["Zn", "2i", 0.105, 0.248, 0.7164], ["Zn", "2i", 0.2712, 0.535, 0.5205], ["Zn", "2i", 0.2433, 0.9032, 0.6655], ["Zn", "2i", 0.4526, 0.3147, 0.0804], ["Zn", "2i", 0.3688, 0.7668, 0.2309]], "relaxed_in": "r²SCAN", "starting_structure": "a calculated one from the Alexandria database"}, "ground_state": {"method": "r²SCAN", "program": "dft", "energy_above_hull_meV_per_atom": 51, "magnetic_order": "none"}, "notes_on_the_results": {"notes": ["By Löwdin's projections in the DFT code, Pt's d orbitals hold 9.37 electrons, and dxy + dx²−y² − (dxz + dyz)/2 − dz² is −0.02, with z along the axis of Vzz. These counts move charge from anions to cations, so they compare only between sites with like neighbours, and to about 0.03 electron. A positive imbalance makes Vzz more positive, but uneven p orbitals, which aren't counted, often outweigh it.", "The gradient at Pt is what is left of large parts that cancel.", "At Zn1, Zn2, Zn3, Zn4, Zn5, Zn6 and Zn7, a coarser mesh of k-points may change the gradient by up to a quarter, or by 0.04 × 10²¹ V/m² where it is small.", "Where the asymmetry is near 1, Vzz's sign and axis say little.", "The remaining notes are on the crystal's structure and ground state.", "The crystal's relaxation moved far from the starting structure.", "Started from a learned potential's guess instead, DFT relaxes the crystal into another form, with space group P-1 and 14.90 Å³ per atom, which is 7 meV per atom lower, and which the energy above the hull doesn't count."]}, "run_times": {"this_property": ["r²SCAN single point with electric field gradients (15 atoms, 960 k-points): 29 s on 16 vCPUs (Intel Xeon).", "r²SCAN single point with electric field gradients on a coarser k-mesh as a check (15 atoms, 480 k-points): 33 s on 16 vCPUs (Intel Xeon).", "r²SCAN single point (15 atoms, 480 k-points): 33 s on 16 vCPUs (AMD EPYC).", "Together these used 25 vCPU-minutes."]}}